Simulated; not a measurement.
{"fragment": "CO2", "formula": "CO2", "face": "ZrSi₂(021)", "about": "Part of a network of reactions for the thermal atomic layer deposition of ZrSi2 on itself. The slab was cut from the crystal at rev-vdW-DF2's lattice (a = 3.698, b = 14.789, c = 3.674 Å), and is 8.9 Å thick, with its lowest 56% of atoms held and Si outermost. In rev-vdW-DF2 it had the lowest surface energy, by only 2.8%, of 36 endings of 9 low-index faces that aren't polar, each in its smallest cell, at chemical potentials midway between those of the film's equilibria with its two neighbouring solids. In rev-vdW-DF2's tests of this slab with Cl, CO and an adatom, a finer k-mesh than the energies' moved an energy of adsorption by up to 0.02 eV (1.3%), a wider cell (where the site was the same) by 0.03 eV (2.3%), and more held layers by 0.10 eV (7.1%), where the percentages are of those energies' mean size. By rev-vdW-DF2's static energies this ending would take up more Si even at the film's Si-poor limit, so a lone fragment here binds to a face that would probably be partly covered.", "method": "Plane-wave PAW DFT. rev-vdW-DF2 made the structures and vibrations, from starts that learned potentials proposed, and r²SCAN+rVV10, optB88-vdW and RPBE are single points on those structures. optB88-vdW is close kin to rev-vdW-DF2, so their agreement shows little, and RPBE has no dispersion, so it binds large fragments too weakly. A star marks what is adsorbed. Each fragment is alone in its cell on a clean face, where a film that grows is crowded and rough. Energies are electronic, with no zero-point energy unless they say so. The slab is Zr18Si36, with its lowest 30 atoms held, in a cell of 0.92 nm² by 25 Å, with a dipole correction. Its k-mesh is 2×2 shifted for structures and 3×3 for energies, which are extrapolated from a Gaussian smearing of 0.2 eV. Each energy had a search for lower electronic states. rev-vdW-DF2's also tested for a magnet, and the other methods have spin only where it found one. Free molecules and solids were relaxed in rev-vdW-DF2 too, in cells and meshes of their own, and each method has one cutoff for them and the slab. Atoms count as bonded within 1.22 times the sum of their covalent radii plus 0.1 Å, and hollows of different stacking aren't told apart. Wavenumbers are with the slab held still, so by the reduced mass the stretch of a bond to one of its atoms is too low, by up to about half where that atom is much the lighter.", "search": "The learned potential PET-MAD relaxed 112 starts, which were made by docking it at random sites. It then tried 64 changes to the lowest. Another learned potential relaxed 144 more starts. DFT relaxed 5 of the proposed structures.", "known_errors": ["Against 9 binding energies of H, O and small molecules on Ru, Rh and Ir, derived from measurements, the mean absolute error was 0.33 eV (29% of the mean size) in rev-vdW-DF2, 0.49 (43%) in r²SCAN+rVV10, 0.33 (29%) in optB88-vdW and 0.29 (25%) in RPBE. In rev-vdW-DF2, all of them were too strong. RPBE's error is mostly that of NH₃ and two alkanes, which it binds too weakly or not at all. In rev-vdW-DF2, 7 differences between them of over 0.2 eV (0.61 on average) were 25% off, and 100% had the right sign. So rev-vdW-DF2 missed our pass mark (0.2 eV and 25%, with differences under 50% off and 85% right in sign). Trends between faces are barely tested. No measured case had a halogen, a precursor or a large ligand, or was on Mo or a compound.", "A random 75 early fragments were searched again, about three times as hard and from another seed. In rev-vdW-DF2 that found a state over 0.1 eV lower (3% of a mean formation energy) in 6 of them, by at most 0.8 eV. The larger ones among them had had about 50 to 65 starts on PET-MAD, where later ones have 112."], "first_starts_that_became_something_else_on_PET-MAD": {"CO* + O*": 14}, "adsorption_energy_eV": {"reaction": "CO2(g) → CO2*", "rev-vdW-DF2": -0.79, "r²SCAN+rVV10": -0.8, "optB88-vdW": -0.81, "RPBE": 0.1, "range": "0.91 eV, 146% of their mean size (0.02 eV without RPBE)", "signs": "differ, but only by RPBE's"}, "formation_energy_eV": {"reaction": "2 H2O(g) + CH4(g) → CO2* + 4 H2(g)", "rev-vdW-DF2": 1.19, "r²SCAN+rVV10": 1.53, "optB88-vdW": 1.07, "RPBE": 2.12, "range": "1.05 eV, 71% of their mean size (0.46 eV without RPBE)", "signs": "agree"}, "desorption": {"about": "Whole, by detailed balance with an ideal gas, assuming that every collision sticks with no barrier, on 15 sites a nm². It may react sooner. The adsorbate's atoms vibrate harmonically on a rigid slab, with imaginary modes and those under 50 cm⁻¹ raised to that, which understates the entropy of what is loosely bound.", "°C": [200, 300, 400], "rev-vdW-DF2_zero_point_change_on_adsorbing_eV": 0.01, "free_energy_of_adsorption_at_10_Pa_eV": {"rev-vdW-DF2": [0.41, 0.66, 0.91], "r²SCAN+rVV10": [0.4, 0.65, 0.9], "optB88-vdW": [0.39, 0.64, 0.89]}, "log10_rate_constant_per_s": {"rev-vdW-DF2": [8.4, 9.8, 10.8], "r²SCAN+rVV10": [8.3, 9.8, 10.7], "optB88-vdW": [8.2, 9.7, 10.7], "range": [0.2, 0.1, 0.1]}, "unbound_at_this_structure_or_too_weakly_bound_for_a_rate_in": ["RPBE"]}, "in_rev-vdW-DF2": {"bonded": "O to 1 Zr (×2); C to 1 Si and 2 Zr", "bonds_to_the_slab_Å": {"O1–Zr(s)": [2.22], "C2–Si(s)": [1.96], "C2–Zr(s)": [2.66, 2.66], "O3–Zr(s)": [2.22]}, "own_bonds_Å": {"O1–C2": 1.28, "C2–O3": 1.28}, "bader_charge_e": -1.47, "bader_charges_e": {"O1": -1.15, "C2": 0.82, "O3": -1.15}, "work_function_eV": {"clean": 4.95, "with_it": 5.21}, "d_band_centre_of_the_bonded_atoms_when_clean_eV": 1.31, "largest_move_of_a_slab_atom_Å": 0.33, "wavenumbers_cm-1": "144 213 258 304 313 519 726 1141 1411", "poses_and_their_eV_above_it_on_the_structures_mesh": [["O to 1 Zr (×2); C to 1 Si and 2 Zr", 0.0], ["O to 1 Zr; C to 1 Si", 0.09], ["O to 1 Zr; C to 1 Si and 1 Zr; O to 1 Si and 1 Zr", 0.28], ["O to 2 Zr; C to 1 Si", 0.35], ["C to 1 Si; O to 1 Si and 1 Zr", 0.42]], "structure_Å": "O1 0.00 0.00 1.14; C2 -1.09 -0.63 0.91; O3 -1.26 -1.88 1.14; Zr(s) 0.26 0.72 -0.95; Zr(s) -1.82 -2.40 -0.94; Si(s) -2.55 0.35 0.04"}, "run_times": ["a search for a fragment's poses with the learned potential PET-MAD (57 atoms): 329 s on 16 vCPUs (AMD EPYC).", "relaxations with a learned potential, and not DFT (57 atoms): 25 s on one shared H100.", "rev-vdW-DF2 relaxation of a slab, 6 runs (54 to 57 atoms): 18 to 197 s each on 16 vCPUs (AMD EPYC, Intel Xeon).", "rev-vdW-DF2 single point on a slab, with a search for lower electronic states, 4 runs (54 to 57 atoms): 11 to 457 s each on 16 vCPUs (AMD EPYC, Intel Xeon).", "r²SCAN+rVV10 single point on a slab, with a search for lower electronic states, 2 runs (54 to 57 atoms): 102 to 105 s each on 16 vCPUs (Intel Xeon).", "optB88-vdW single point on a slab, with a search for lower electronic states, 2 runs (54 to 57 atoms): 24 to 50 s each on 16 vCPUs (AMD EPYC, Intel Xeon).", "RPBE single point on a slab, with a search for lower electronic states, 2 runs (54 to 57 atoms): 16 to 31 s each on 16 vCPUs (AMD EPYC).", "rev-vdW-DF2 force constants of an adsorbate by finite differences in the DFT code (57 atoms): 246 s on 16 vCPUs (Intel Xeon)."]}